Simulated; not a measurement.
{"defect": "Ge in place of Si", "place": "7.5 Å into the Si from interface 1, the (001) interface of Si₀.₇₅Ge₀.₂₅ under Si", "stack": "Si₀.₇₅Ge₀.₂₅ on Si(001)", "series": ["Ge on the Si site of Si in a stack of Si₀.₇₅Ge₀.₂₅ on Si(001), by its depth at interface 1, the (001) interface of Si₀.₇₅Ge₀.₂₅ under Si"], "model": "The clean cell has 240 atoms and is 12.2 × 12.2 Å in the plane. It repeats 17 Å of Si₀.₇₅Ge₀.₂₅ and 16 Å of Si, with no vacuum. The cell is a coherent (001) superlattice of 17 Å of Si₀.₇₅Ge₀.₂₅ and 16 Å of Si, with Si's r²SCAN lattice constant in the plane (a = 5.444 Å). The Si₀.₇₅Ge₀.₂₅ is compressed by 0.9%. The alloy is quasi-random, with nearly its mean composition in each plane, and its band edges are those of a small cell that was chosen to match larger random ones'. It was built from the ideal lattices, and r²SCAN relaxed its atoms and, with the alloy ordered, its period.", "method": "Plane-wave PAW DFT in our DFT code, with waves that fade out about a cutoff of 510 eV and end at 561, the one k-point (¼, ¼, ¼) and 0.01 eV of Gaussian smearing. The meta-GGA r²SCAN and the screened hybrid HSE06 each relaxed all the atoms, at a fixed lattice. The learned potential PET-MAD, which knows no charge, relaxed 46 starts near this site and proposed 6 forms. Rough neutral single points, and then the relaxed states' orbitals, suggested which charges could be stable with the Fermi level between about -0.3 and 1.1 eV on HSE06's scale below. No charge past ±4 was tried, nor past ±2 in a cell that differs from the clean one only by an O atom or an added H. r²SCAN relaxed the likeliest forms, and some that were built by rule, with the charge +2, +1 or 0. In each charge that it held, it also relaxed any new form among the lowest two that another learned potential found from those forms and 32 or more distortions. That search had two rounds, whose starts and forms are counted together, repeats included. The second had more and other distortions, and handed up to twice as many forms to r²SCAN. HSE06 relaxed the lowest of them and further starts, with the charge 0. Each charge's lowest state was then solved again, in every functional, with a free spin and a search for lower electronic states. A charge counts only if it stays at the defect. Its periodic images are removed by this study's own solution of Komsa and Pasquarello's model, with a Gaussian charge and a fitted dipole between layers of calculated permittivity, lined up at the far atoms. As a check, HSE06 relaxed each state again in a cell of twice the area, without that search. A layer's band edges are calculated apart, in the same functional on a k-mesh, and lined up by the potential at its inner atoms. They are the bulk material's, and lack a thin layer's confinement, though a monolayer's are those of the lone sheet. A crystal's have r²SCAN's shift from spin–orbit coupling, which nothing else has, and a glass's lie in the tails of its bands. No energy has vibrations or temperature.", "known_errors": "Against 10 measured levels of dangling bonds at Si and SiC under SiO₂, HSE06 was 0.58 eV off on average (28% of the gap). That failed our check, as it did no better between like cases than predicting no change. On Si its +1/0 levels were on average 0.31 eV too low (28%), and its 0/−1 levels 0.13 eV too high (12%). On SiC those of a C adatom over a second-layer C, which may not be the measured centre, were 2.01 eV too high (62%). Against 46 measured levels of main-group defects in bulk crystals, placed in the middle of such stacks' channels, HSE06 gave a value for 43, and was 0.13 eV off on average (7% of the gap). That missed our marks, but beat predicting no change between like cases. Against 24 measured levels of transition metals placed likewise, HSE06 was 0.18 eV off on average (13% of the gap). That passed our check. Against 7 measured valence offsets of heterojunctions, HSE06 was 0.12 eV off on average (23% of their size). That missed our marks, but beat predicting no change between like cases. HSE06's isotropic hyperfine couplings were a median of 22% from 9 measured ones. That missed our marks, but beat predicting no change between like cases. This stack's HSE06 barrier for holes from Si₀.₇₅Ge₀.₂₅ into Si, as a mean over its interfaces, is 0.04 eV (21%) over the median of 4 laboratories' measurements. A 4×4 k-mesh moved r²SCAN's formation energies of seven defects by up to 0.03 eV (about 1%) in a stack on Si that is 12 Å wide, and a Si vacancy's by 0.18 eV (about 5%) in one of 11 Å. The search for forms had one round unless the method says two, and it can miss a lower one, above all in a glass. After one round, a harder search put some charge over 0.1 eV lower in r²SCAN in 18 of 70 random defects, by 0.55 eV on average (19% of those formation energies) and up to 1.3. After two, a third round did so in 8 of 50 others, by 0.47 eV on average (23% of those formation energies) and up to 1.0. A state with fewer than two unpaired electrons had our DFT code's light search for lower electronic states, and its standard one lowered none of 180 such states. In 139 defects, VASP's r²SCAN levels on the same structures differed by 0.02 eV on average (0.8% of the first layer's HSE06 gap).", "notes": ["Other charges were tried only in r²SCAN, which gave none that HSE06 took up. This cell can't show a shallow level."], "conventions": "Edges, levels and orbitals count from each functional's own valence edge of Si₀.₇₅Ge₀.₂₅, where that layer comes nearest to the defect. A formation energy has the Fermi level there, and exchanges atoms with Ge and Si. A solid element has its r²SCAN structure, a dense k-mesh, and no spin unless it's Cr, Mn, Fe, Co or Ni. Atoms keep their numbers in the clean stack. The near atoms' places count from the defect's centre, with z across the layers. Each is at its periodic image nearest that, so a bond may cross the cell's edge. An IAO charge is an atom's charge in our DFT code's intrinsic atomic orbitals.", "the_site_in_the_clean_stack_in_HSE06": {"atoms": [{"atom": "Si180", "bonds_angstrom": ["Si 2.356", "Si 2.356", "Si 2.357", "Si 2.358"], "bond_angles_degrees": [109.4, 109.4, 109.4, 109.5, 109.5, 109.6], "iao_charge": 0.0}]}, "band_edges_eV": {"HSE06": {"Si₀.₇₅Ge₀.₂₅": {"valence": 0.0, "conduction": 0.91}, "Si": {"valence": -0.26, "conduction": 0.86}}, "HISS": {"Si₀.₇₅Ge₀.₂₅": {"valence": 0.0, "conduction": 1.17}, "Si": {"valence": -0.28, "conduction": 1.12}}, "TASK": {"Si₀.₇₅Ge₀.₂₅": {"valence": 0.0, "conduction": 0.83}, "Si": {"valence": -0.25, "conduction": 0.75}}, "r²SCAN": {"Si₀.₇₅Ge₀.₂₅": {"valence": 0.0, "conduction": 0.57}, "Si": {"valence": -0.24, "conduction": 0.52}}, "G₀W₀ from HSE06, in the bulk crystal, on HSE06's scale, with no like correction to the defect's levels": {"known_error": "G₀W₀'s edges aren't shown to be better than the hybrids'. It has no vertex terms or vibrations, its gap of Si is 1.41 eV, or 26% over the 1.12 measured at room temperature, and a start from r²SCAN made seven crystals' gaps 6 to 15% narrower.", "Si₀.₇₅Ge₀.₂₅": {"valence": -0.55, "conduction": 0.62}, "Si": {"valence": -0.81, "conduction": 0.6}}}, "lowest held charges as the Fermi level rises through the gap of Si₀.₇₅Ge₀.₂₅": {"HSE06": ["0"], "HISS": ["0"], "TASK": ["0"], "r²SCAN": ["0"]}, "charge_states": [{"charge": "0", "formation_energy_eV": {"HSE06": 0.04, "HISS": 0.01, "r²SCAN": 0.03}, "in_HSE06": {"net_spin_moment_mu_B": 0, "atoms": [{"atom": "Ge241", "bonds_angstrom": {"Si190": 2.393, "Si170": 2.394, "Si165": 2.394, "Si185": 2.394}, "bond_angles_degrees": [109.4, 109.4, 109.4, 109.5, 109.5, 109.6], "iao_charge": -0.09}], "new_bonds_angstrom": {"Si165–Ge241": 2.39, "Si170–Ge241": 2.39, "Si185–Ge241": 2.39, "Si190–Ge241": 2.39}, "largest_move_of_a_host_atom_angstrom": {"within 5 Å": 0.04, "beyond": 0.01}, "included_correction_for_periodic_images_eV": 0.0, "near_atoms_angstrom": {"Ge241": [0.0, 0.0, 0.0], "Si190": [1.85, 0.62, 1.38], "Si170": [0.62, -1.85, -1.38], "Si165": [-0.62, 1.85, -1.38], "Si185": [-1.85, -0.62, 1.38], "Si192": [2.44, -1.22, 2.72], "Si155": [-2.44, 1.21, -2.73], "Si160": [-1.22, -2.44, -2.73], "Si171": [-1.22, 3.66, 0.0], "Si195": [-2.44, 1.22, 2.73], "Si152": [2.44, -1.22, -2.73], "Si196": [1.22, 2.44, 2.73], "Si172": [1.22, -3.66, 0.0], "Si173": [3.66, 1.22, 0.0], "Si175": [-3.66, -1.22, 0.0], "Si156": [1.22, 2.44, -2.73], "Si200": [-1.22, -2.44, 2.73]}}, "change of HSE06's formation energy in a cell of twice the area, eV": 0.0}], "charges_tried_and_not_held": {"r²SCAN": {"+2": "a hole lay in the stack's own filled states, wholly or in part", "+1": "a hole lay in the stack's own filled states, wholly or in part"}}, "agreement_of_the_functionals": {"formation_energies_of_one_sign": "1 of 1"}, "run_times": ["r²SCAN relaxation in our DFT code, 7 runs (240 atoms): 38 to 478 s each on 16 vCPUs (AMD EPYC, Intel Xeon).", "search of the defect's forms with the learned potential PET-MAD, 2 runs (240 atoms): 118 to 260 s each on 16 vCPUs (AMD EPYC, Intel Xeon).", "r²SCAN single point with a search for lower states in our DFT code, 2 runs (240 atoms): 121 to 185 s each on 16 vCPUs (AMD EPYC).", "r²SCAN rough single points on the proposed forms in our DFT code, 2 runs (240 atoms): 75 to 150 s each on 16 vCPUs (AMD EPYC, AMD EPYC 9755).", "relaxations with a learned potential, and not DFT, 2 runs (240 atoms): 5 to 7 s each on one shared H100.", "HSE06 relaxation in our DFT code, 2 runs (240 to 480 atoms): 15 to 34 s each on one H200.", "HSE06 single point with a search for lower states in our DFT code (240 atoms): 36 s on one H200.", "HSE06 relaxation in our DFT code (240 atoms): 266 s on 16 vCPUs (AMD EPYC).", "HSE06 single point with a search for lower states in our DFT code (240 atoms): 929 s on 32 vCPUs (AMD EPYC 9755).", "HISS single point with a search for lower states in our DFT code (240 atoms): 1,116 s on 32 vCPUs (AMD EPYC 9755).", "HISS single point with a search for lower states in our DFT code (240 atoms): 59 s on one H200.", "TASK single point with a search for lower states in our DFT code, 2 runs (240 atoms): 140 to 363 s each on 16 vCPUs (AMD EPYC, Intel Xeon).", "HSE06 relaxation in our DFT code (480 atoms): 31 s on one H100."]}